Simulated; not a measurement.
{"formula": "HfPtSn", "space_group": "F-43m", "property": "Mössbauer parameters", "of": {"nucleus": "119Sn"}, "method": {"name": "r²SCAN", "program": "dft", "known_error": "In our tests its isomer shifts missed 27 measured ones by 0.12 mm/s on average, and its splittings were typically a quarter off, and too large for tin(II)."}, "notes": ["The parameters are for atoms at rest. Velocities are for the γ ray of 23.87 keV.", "The isomer shift is against CaSnO₃ or SnO₂, from the density at the nucleus by a straight line that is fitted to the measured shifts of 27 sites. How well it ranks similar crystals hasn't been tested.", "The values leave out spin–orbit coupling.", "The remaining notes are on the crystal's structure and ground state.", "In an intermetallic compound, boride, carbide or silicide of a transition metal, the gap in r²SCAN can be too wide as well as too narrow.", "With spin–orbit coupling a gap in r²SCAN is usually too narrow, so it needn't be nearer the real one than the gap without."], "values": {"sites": {"Sn": {"isomer_shift_mm_per_s": 1.42, "quadrupole_splitting_mm_per_s": 0}}}, "structure": {"cell": {"a": 6.344}, "sites": [["Hf", "4a", 0, 0, 0], ["Pt", "4c", 0.25, 0.25, 0.25], ["Sn", "4b", 0.5, 0.5, 0.5]], "relaxed_in": "r²SCAN", "starting_structure": "a calculated one from the Open Quantum Materials Database"}, "ground_state": {"method": "r²SCAN", "program": "dft", "energy_above_hull_meV_per_atom": 0, "magnetic_order": "none"}, "notes_on_the_results": {"notes": ["By Löwdin's projections, Sn's valence shell holds 1.36 s and 3.14 p electrons. These counts move charge from anions to cations, so they compare only between sites with like neighbours, and to about 0.03 electron. In a few test crystals an s electron was worth about +3.6 mm/s of shift, and a p electron −0.4."]}, "run_times": {"this_property": ["r²SCAN single point with electric field gradients (3 atoms, 9×9×9 k-mesh): 7 s on 4 vCPUs (AMD EPYC).", "r²SCAN single point (3 atoms, 9×9×9 k-mesh): 5 s on 4 vCPUs (AMD EPYC).", "Together these used 48 vCPU-seconds."]}}